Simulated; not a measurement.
{"formula": "La2Mg3Ni2Ga", "space_group": "Cm", "property": "Bader charges", "method": {"name": "r²SCAN, with Bader's analysis of the density", "program": "our DFT code", "known_error": "In our tests on over 100 crystals, our DFT code's and VASP's mean charges of an element differed by 0.01 e in the median, and by about 0.3 e at most, in perchlorates, where our DFT code's match a calculation with all the electrons."}, "notes": ["Sites are numbered by element in the order of the structure's list, and are given only where an element's atoms differ by 0.05 e or more.", "A Bader charge is not an oxidation state: in a salt it's usually smaller, and in an alloy it also counts how the atoms share the space.", "Our own script averages the atoms' charges, and gives any maximum of the density on a bond between two like atoms of a non-metal or metalloid to those atoms.", "Electrons between the atoms, as in an electride, count as an atom's unless the density has a maximum there."], "caution": "Some of these results are doubtful; see the notes after them.", "structure": {"cell": {"a": 9.897, "b": 4.365, "c": 7.825, "beta": 90.47}, "sites": [["La", "2a", 0, 0, 0], ["La", "2a", 0.1049, 0, 0.5189], ["Mg", "2a", 0.3892, 0, 0.7051], ["Mg", "2a", 0.3918, 0, 0.3094], ["Mg", "2a", 0.7088, 0, 0.1988], ["Ni", "2a", 0.257, 0, 0.9916], ["Ni", "2a", 0.829, 0, 0.5225], ["Ga", "2a", 0.7095, 0, 0.8129]], "relaxed_in": "r²SCAN", "starting_structure": "a calculated one from the Open Quantum Materials Database"}, "values": {"mean_charges_e": {"La": 1.07, "Mg": null, "Ni": -2.19, "Ga": -1.01}, "charges_of_unlike_sites_e": {"Ni1": -1.94, "Ni2": -2.44}, "mean_basin_volumes_Å3": {"La": 25.6, "Mg": 9.8, "Ni": 29.8, "Ga": 25.8}, "electrons_outside_the_atoms_per_formula_unit": null}, "ground_state": {"method": "r²SCAN", "program": "our DFT code", "energy_above_hull_meV_per_atom": 10, "magnetic_order": "none"}, "notes_on_the_results": {"notes": ["The density has maxima away from the nuclei, whose 0.31 electrons per formula unit belong to no atom.", "Some are so faint that a small change of the density could remove them. Mg has +1.18 e with them and about +1.08 without, so its charge is not settled."]}, "run_times": {"this_property": ["Our DFT code, r²SCAN single point with Bader charges (8 atoms, 540 k-points): 28 s on 16 vCPUs (AMD EPYC)."]}}